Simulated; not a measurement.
{"material": "amorphous Si₇₈Y₂₂ oxynitride with 33% N", "family": "silicate glasses and oxynitrides", "design": {"base": "Si", "second": "Y", "second_percent": 22, "third": null, "third_percent": 0, "fourth": null, "fourth_percent": 0, "nitrogen": 33}, "nominal_atomic_percent": {"N": 20.42, "O": 41.45, "Si": 29.74, "Y": 8.39}, "method": "One cell of this glass, which learned potentials quenched from the melt and DFT then relaxed. One cell's values scatter about the glass's. Springs kept the hot anions from pairing. So fast a quench leaves more disorder than a real glass has, and the composition may really crystallise or unmix. VASP then calculated the cells in r²SCAN+rVV10 at one k-point, without spin. A cell counts as relaxed if no force is over 0.15 eV/Å. A learned potential proposes how the ions follow a strain or a field, and directions in which it slides are pinned. That can leave one cell's modulus a fifth too high. The moduli are Voigt's averages, an upper bound. Neighbours are counted within 1.32 times the cation's usual distance to its three nearest anions, and their means are over the cations. The mean bond length averages each kind of bond's median. The formation energy is from the elements' crystals and molecules, whose runs had their own cutoff and k-meshes, with no correction. The electrons' responses are plain r²SCAN's. The spectrum is of independent electrons on a finer mesh, with the empty bands raised by HSE06's shift. Tauc's line is fitted where α is 30,000 to 200,000 per cm, and no gap is given where it ends well below the cells' lowest transitions. The index is at 633 nm, from ε∞ in a finite field, with that spectrum's dispersion.", "check_against_measurements": {"summary": "Against measurements on dense films and bulk glasses of oxides and oxynitrides, this method's mean error, and its root-mean-square error in a change, were: density 1% low and 5% (45 cases); Young's modulus 18% low and 21% (29 cases); index 1% high and 3% (34 cases); dielectric constant κ 3% low and 37% (76 cases); Tauc gap 13% low and 23% (31 cases, and 1 with no value). Over amorphous materials of all sorts, they were 1% high and 2% for 50 bond lengths, and 1% high and 13% for 53 coordination numbers. No formation energy or thermal conductivity was compared.", "properties": {"density": {"bar": "met", "least_change_taken_as_resolved": "12%"}, "Young's modulus": {"bar": "missed, with an error in a change of 21% (23% among films), against a bar of 11% and 64% for predicting no change", "least_change_taken_as_resolved": "26%"}, "refractive index": {"bar": "missed, with an error in a change of 4.1% among films, against a bar of 3.5% and 19% for predicting no change", "least_change_taken_as_resolved": "7%"}, "dielectric constant κ": {"bar": "missed, with an error in a change of 37% (45% among films), against a bar of 15% and 90% for predicting no change", "least_change_taken_as_resolved": "57%"}, "Tauc gap": {"bar": "missed, with an error in a change of 23%, against a bar of 9% and 39% for predicting no change", "least_change_taken_as_resolved": "26%"}, "mean bond length": {"bar": "missed, with an error in a change of 2.7% among films, against a bar of 2% and 22% for predicting no change", "least_change_taken_as_resolved": "4%"}, "mean coordination number": {"bar": "missed, with an error in a change of 13% (15% among films), against a bar of 10% and 69% for predicting no change", "least_change_taken_as_resolved": "17%"}}}, "atoms_in_the_cell": {"N": 21, "O": 42, "Si": 30, "Y": 9}, "density_g_per_cm3": 3.271, "youngs_modulus_gpa": 113.006, "mean_coordination": 4.538, "mean_bond_length_angstrom": 1.894, "formation_energy_ev_per_atom": -2.469, "static_dielectric_constant": 9.41, "refractive_index": 1.784, "tauc_gap_ev": 4.964, "bulk_modulus_gpa": 85.097, "shear_modulus_gpa": 44.189, "electronic_dielectric_constant": 3.11, "hse06_gap_between_levels_at_gamma_ev": 4.879, "failures": [], "structure_from_the_learned_potential": {"cubic_cell_side_angstrom": 11.014, "positions_angstrom": {"N": [[8.532, 6.033, 8.581], [9.658, 10.497, 5.994], [10.31, 2.345, 6.914], [4.893, 5.13, 2.368], [10.743, 8.422, 4.646], [2.337, 3.766, 3.086], [7.085, 0.022, 6.985], [6.48, 0.121, 9.623], [0.764, 1.321, 2.803], [5.8, 2.039, 0.812], [4.226, 7.849, 2.267], [10.347, 2.596, 9.742], [2.86, 10.264, 2.598], [8.993, 6.509, 1.005], [1.296, 7.977, 2.315], [3.251, 1.342, 1.341], [4.121, 1.463, 9.69], [3.981, 4.024, 10.982], [8.873, 6.547, 3.966], [8.054, 4.442, 3.093], [3.377, 5.2, 4.78]], "O": [[7.567, 0.154, 4.244], [7.387, 8.646, 0.587], [4.18, 2.573, 7.298], [10.937, 7.032, 9.511], [6.782, 4.729, 0.176], [7.888, 8.84, 4.993], [8.991, 2.831, 1.033], [2.601, 7.891, 4.473], [6.781, 6.997, 2.533], [5.001, 2.963, 3.924], [3.768, 7.147, 6.763], [9.926, 9.221, 0.25], [10.192, 7.862, 7.147], [7.705, 0.265, 1.239], [0.811, 5.936, 4.291], [1.984, 9.396, 9.067], [10.822, 3.862, 2.607], [1.131, 3.711, 5.626], [10.802, 5.214, 7.469], [3.467, 5.854, 8.96], [8.944, 8.808, 2.62], [5.939, 5.967, 7.989], [8.061, 9.044, 8.716], [5.331, 0.19, 3.179], [5.171, 7.058, 4.546], [2.605, 6.368, 0.368], [5.006, 8.143, 8.862], [9.009, 2.103, 3.545], [2.829, 0.354, 7.7], [7.461, 5.151, 5.995], [8.918, 0.657, 8.968], [0.298, 0.322, 8.546], [1.098, 9.718, 6.581], [7.342, 3.703, 8.334], [5.196, 10.432, 0.81], [3.279, 8.758, 0.038], [1.332, 4.683, 10.005], [0.94, 10.806, 0.557], [9.731, 4.242, 5.253], [5.128, 6.561, 0.112], [1.838, 2.562, 8.836], [1.192, 2.781, 0.605]], "Si": [[10.217, 1.548, 8.374], [7.975, 10.457, 5.651], [4.514, 6.773, 8.148], [1.793, 0.406, 1.792], [0.902, 7.482, 3.86], [1.501, 10.442, 7.971], [4.215, 2.263, 0.173], [4.009, 4.117, 3.491], [3.716, 6.78, 5.215], [9.287, 3.329, 2.538], [5.266, 6.68, 2.964], [6.409, 0.561, 0.239], [8.912, 8.229, 1.004], [3.836, 7.417, 0.653], [4.228, 0.127, 2.027], [8.198, 6.076, 2.432], [0.898, 3.121, 10.046], [2.842, 5.154, 10.289], [10.742, 3.917, 6.495], [1.783, 4.646, 4.466], [8.494, 5.092, 4.73], [9.131, 8.176, 4.145], [7.371, 5.185, 7.644], [2.77, 8.615, 2.823], [5.286, 4.938, 0.67], [1.115, 2.905, 2.251], [10.631, 9.129, 6.216], [7.68, 10.575, 8.529], [10.147, 6.592, 8.2], [3.204, 1.862, 8.336]], "Y": [[9.876, 0.655, 0.313], [6.067, 1.9, 8.057], [6.697, 1.966, 3.083], [8.683, 4.302, 10.333], [4.142, 10.111, 9.585], [0.945, 8.417, 10.845], [10.492, 1.244, 4.858], [6.814, 9.63, 2.621], [7.056, 7.516, 9.732]]}}, "structure_relaxed_by_dft": {"cubic_cell_side_angstrom": 10.982, "positions_angstrom": {"N": [[8.479, 6.009, 8.513], [9.576, 10.358, 6.125], [10.238, 2.242, 6.803], [4.905, 5.124, 2.373], [10.715, 8.464, 4.61], [2.33, 3.745, 3.06], [6.977, 10.928, 7.001], [6.45, 0.103, 9.633], [0.692, 1.308, 2.743], [5.797, 2.045, 0.819], [4.219, 7.842, 2.301], [10.312, 2.571, 9.632], [2.877, 10.269, 2.665], [8.97, 6.57, 0.967], [1.304, 7.985, 2.31], [3.269, 1.354, 1.38], [4.092, 1.478, 9.668], [3.973, 4.025, 10.973], [8.866, 6.574, 3.933], [8.037, 4.49, 3.026], [3.355, 5.187, 4.759]], "O": [[7.757, 0.263, 4.326], [7.361, 8.684, 0.585], [4.178, 2.536, 7.245], [10.886, 6.964, 9.488], [6.781, 4.758, 0.135], [7.794, 8.839, 4.914], [8.989, 2.873, 0.962], [2.588, 7.881, 4.484], [6.762, 7.029, 2.53], [5.014, 2.965, 3.921], [3.717, 7.14, 6.762], [9.913, 9.261, 0.215], [10.206, 7.695, 7.062], [7.73, 0.3, 1.27], [0.796, 5.933, 4.283], [1.987, 9.319, 9.057], [10.812, 3.909, 2.532], [1.122, 3.699, 5.599], [10.746, 5.072, 7.501], [3.439, 5.839, 8.954], [8.951, 8.847, 2.596], [5.89, 5.94, 7.95], [8.037, 8.972, 8.718], [5.382, 0.195, 3.24], [5.167, 7.036, 4.572], [2.593, 6.365, 0.393], [4.989, 8.12, 8.867], [8.981, 2.186, 3.465], [2.826, 0.322, 7.709], [7.404, 5.167, 5.924], [8.862, 0.634, 8.919], [0.296, 0.283, 8.54], [1.104, 9.629, 6.586], [7.303, 3.68, 8.251], [5.214, 10.418, 0.881], [3.271, 8.764, 0.093], [1.317, 4.663, 10.013], [1.011, 10.74, 0.549], [9.68, 4.25, 5.23], [5.117, 6.564, 0.134], [1.827, 2.581, 8.744], [1.165, 2.702, 0.559]], "Si": [[10.165, 1.485, 8.295], [7.922, 10.382, 5.71], [4.478, 6.764, 8.139], [1.808, 0.401, 1.808], [0.888, 7.476, 3.843], [1.503, 10.368, 7.964], [4.211, 2.266, 0.187], [4.002, 4.105, 3.484], [3.698, 6.76, 5.217], [9.271, 3.399, 2.46], [5.26, 6.67, 2.986], [6.425, 0.563, 0.272], [8.898, 8.279, 0.976], [3.827, 7.413, 0.687], [4.247, 0.158, 2.099], [8.185, 6.123, 2.388], [0.885, 3.101, 9.969], [2.825, 5.142, 10.288], [10.691, 3.83, 6.444], [1.763, 4.629, 4.439], [8.472, 5.116, 4.676], [9.103, 8.202, 4.125], [7.318, 5.178, 7.574], [2.769, 8.615, 2.847], [5.29, 4.933, 0.677], [1.102, 2.893, 2.216], [10.602, 9.038, 6.237], [7.633, 10.501, 8.535], [10.116, 6.491, 8.175], [3.191, 1.851, 8.295]], "Y": [[9.936, 0.68, 0.327], [6.041, 1.863, 8.026], [6.721, 1.99, 3.079], [8.652, 4.25, 10.203], [4.127, 10.084, 9.598], [0.943, 8.364, 10.822], [10.251, 1.069, 4.755], [6.811, 9.598, 2.619], [7.033, 7.448, 9.743]]}}, "run_times": ["melt and quench on the learned potential PET-MAD-S 1.6 (with VASP's single points, to correct its pressure), 6 runs (97 to 102 atoms): 9,374 to 9,666 s each on 4 vCPUs (AMD EPYC).", "r²SCAN+rVV10 relaxation in VASP, 6 runs (97 to 102 atoms): 239 to 724 s each on 16 vCPUs (AMD EPYC).", "r²SCAN response to a field in VASP, 4 runs (97 to 102 atoms): 1,056 to 2,301 s each on 16 vCPUs (AMD EPYC).", "r²SCAN+rVV10 force constants in VASP, 4 runs (97 to 102 atoms): 328 to 2,088 s each on 16 vCPUs (AMD EPYC, Intel Xeon).", "r²SCAN+rVV10 elastic constants in VASP, 6 runs (97 to 102 atoms): 596 to 1,551 s each on 16 vCPUs (AMD EPYC).", "HSE06 levels in VASP, 4 runs (97 to 102 atoms): 140 to 243 s each on 16 vCPUs (AMD EPYC).", "r²SCAN optical spectrum in VASP, 4 runs (97 to 102 atoms): 489 to 835 s each on 16 vCPUs (AMD EPYC)."]}